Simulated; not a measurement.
{"formula": "BaCa2Cu", "space_group": "P4/mmm", "property": "relaxed structure and formation energy", "method": {"name": "r²SCAN", "program": "dft", "known_error": "On alloys and other crystals with few anions or none in our tests, it missed measured formation enthalpies by 0.05 eV per atom and volumes by 1.5% on average. Its competing phases and elements may have used any of our builds. Put on one zero, their energies agreed within 0.13 meV per atom in nine of ten, but about one magnetic run in fifty ended in another state."}, "notes": ["A learned potential took the relaxation's first steps, and DFT finished it. No distortion of lower symmetry was looked for, except any that an order of spins or orbitals brings, so the crystal may be unstable against one.", "In our tests the cohesive energies of 22 transition metals missed by 0.4 eV per atom on average, and a compound carries its elements' errors in proportion.", "The states at the Fermi level are averaged over about 0.1 eV."], "structure": {"cell": {"a": 3.734, "c": 10.246}, "sites": [["Ba", "1a", 0, 0, 0], ["Ca", "2h", 0.5, 0.5, 0.3366], ["Cu", "1b", 0, 0, 0.5]], "relaxed_in": "r²SCAN", "before_relaxation": {"source": "a calculated one from the Alexandria database", "space_group": "P4/mmm", "cell": {"a": 3.769, "c": 9.997}, "sites": [["Ba", "1a", 0, 0, 0], ["Ca", "2h", 0.5, 0.5, 0.3316], ["Cu", "1b", 0, 0, 0.5]]}}, "values": {"formation_energy_eV_per_atom": null, "cohesive_energy_eV_per_atom": 2.49, "band_gap_eV": 0.0, "states_at_fermi_level_per_eV_per_atom": 0.52, "unenhanced_sommerfeld_coefficient_mJ_per_K2_per_mol_of_atoms": 1.23, "density_g_per_cm3": 3.27, "volume_Å3_per_atom": 35.71, "magnetic_order": "antiferromagnetic", "kind_of_order_is_decided_in_this_method": false, "net_moment_μB_per_formula_unit": 0.0, "dimensions_of_bonding": 3, "is_polar": false, "nearest_neighbours_Å": {"Ca–Cu": 3.13, "Ba–Ba": 3.73}, "neighbours": {"Ba": "4 Ba at 3.73 Å and 8 Ca at 4.34 Å [distorted cuboctahedron]", "Ca": "4 Cu at 3.13 Å, 5 Ca (1 at 3.35 and 4 at 3.73 Å) and 4 Ba at 4.34 Å", "Cu": "8 Ca at 3.13 Å [cube]"}, "shortest_distances_of_other_pairs_Å": {"Cu–Cu": 3.73}, "energy_above_hull_meV_per_atom": null}, "notes_on_the_results": {"notes": ["The energy above the hull has no value, since the competing phases weren't searched for spins that no one atom holds, which could lower them too. Nor were the elements, so the formation energy, which such spins could change by much of its size, has no value either.", "The magnetic order is undecided, since the lowest states are too close to rank with confidence. The spin density's absolute value adds up to 1.30 μB per formula unit, and the moments within atomic spheres, without their signs, to 0.05. Before it's relaxed, this state lies 14.3 meV per atom below the one without spin. Another pattern of the spins is too close in energy to rank, so the pattern is in doubt, and with it the bands near the Fermi level. DFT often gives a metal weak moments that the real one lacks, so this one's may not be real."]}, "run_times": {"relaxation_and_ground_state": ["The learned potential PET-MAD, first guess at the structure, which DFT may not use (4 atoms): 13 s on 4 vCPUs (AMD EPYC).", "r²SCAN single point, 3 runs (4 atoms): from 9 s (256 k-points, light settings) to 19 s (72 k-points, spin-polarised) on 4 vCPUs (Intel Xeon), summing to 44 s.", "r²SCAN relaxation, 2 runs (4 atoms, spin-polarised, 4 steps): 34 s (256 k-points) and 48 s (294 k-points) on 4 vCPUs (Intel Xeon).", "r²SCAN relaxation (4 atoms, 1,568 k-points, 4 steps): 21 s on 16 vCPUs (Intel Xeon).", "r²SCAN single point, 13 runs: from 4 s (4 atoms, 128 k-points, light settings) to 2.4 min (4 atoms, 1,568 k-points, spin-polarised) on 4 vCPUs (Intel Xeon), summing to 6.4 min.", "r²SCAN relaxation, 2 runs (4 atoms, spin-polarised, 4 steps): 33 s (256 k-points) and 3.7 min (1,568 k-points) on 4 vCPUs (Intel Xeon).", "r²SCAN single point with band energies (4 atoms, 1,568 k-points, bands at 164 k-points, spin-polarised): 3.2 min on 4 vCPUs (Intel Xeon).", "Together these used 71 vCPU-minutes."]}}